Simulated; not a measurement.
{"fragment": "Ti(N(CH3)2)4", "formula": "TiC8H24N4", "covered_by": "CH3*, 14 in the cell, or 7.7 a nm²", "face": "C54-TiSi₂(111)", "about": "Part of a network of reactions for the thermal atomic layer deposition of TiSi2 on itself. The slab was cut from the crystal at rev-vdW-DF2's lattice (a = 4.805, b = 8.267, c = 8.541 Å), and is 6.9 Å thick, with its lowest 42% of atoms held and Si outermost. In rev-vdW-DF2 it had the lowest surface energy of 26 endings of 9 low-index faces that aren't polar, each in its smallest cell, at chemical potentials midway between those of the film's equilibria with its two neighbouring solids. In rev-vdW-DF2's tests of this slab with Cl, CO and an adatom, a finer k-mesh than the energies' moved an energy of adsorption by up to 0.01 eV (1.1%), a wider cell (where the site was the same) by 0.006 eV (0.5%), and more held layers by 0.04 eV (3.5%), where the percentages are of those energies' mean size. The film is taken to be this form of the crystal, though it may grow in another, or be amorphous.", "method": "Plane-wave PAW DFT in our DFT code. rev-vdW-DF2 made the structures and vibrations, from starts that learned potentials proposed, and r²SCAN+rVV10, optB88-vdW and RPBE are single points on those structures. optB88-vdW is close kin to rev-vdW-DF2, so their agreement shows little. RPBE has no dispersion, so it binds large fragments too weakly, to the slab and to each other. A star marks what is adsorbed. Energies are electronic, with no zero-point energy unless they say so. PET-MAD ran with D3 dispersion. The slab is Ti32Si64, with its lowest 40 atoms held, in a cell of 1.82 nm² by 30 Å, with a dipole correction. Its k-mesh is 2×2 shifted for structures and 2×2 shifted for energies, which are extrapolated from a Gaussian smearing of 0.2 eV. Each energy had a search for lower electronic states. rev-vdW-DF2's also tested for a magnet, and the other methods have spin only where it found one. In a bond or a structure the slab's atoms are marked (s) and the layer's (l), and z is from the slab's highest atom under the layer alone. Atoms count as bonded within 1.22 times the sum of their covalent radii plus 0.1 Å, and hollows of different stacking aren't told apart. Wavenumbers are with the slab held still, so by the reduced mass the stretch of a bond to one of its atoms is too low, by up to about half where that atom is much the lighter. The layer is held still too, so the stretch of a heavy atom's bond to one of its light atoms can be several times too low. The layer's copies are spectators, and whatever the equation names is added to them. Every structure has that same count, which stay whole on the slab but are arranged anew, and its energy is taken against the layer alone, as its own search arranged it, which needn't be the lowest way. What is added can squeeze the spectators into the rest of a small cell, which can cost more than on a wide face at this coverage. Only a metal atom that is added, bare or in a complex, may bond to spectators, and not if one of its ligands is their like. Any other bond to one counts as another species, and so as another step. Whether such a layer would form, or last at a process's temperature, isn't tested here.", "the_layer_alone_in_rev-vdW-DF2": {"copies_by_their_bonds": {"C to 1 Si": 12, "C to 1 Si; H to 1 Ti": 2}, "it_rebuilds_the_face": "It moves atoms of the slab by up to about 0.9 Å."}, "known_errors": ["Against 9 binding energies of H, O and small molecules on Ru, Rh and Ir, derived from measurements, the mean absolute error was 0.33 eV (29% of the mean size) in rev-vdW-DF2, 0.49 (43%) in r²SCAN+rVV10, 0.33 (29%) in optB88-vdW and 0.29 (25%) in RPBE. In rev-vdW-DF2, all of them were too strong. RPBE's error is mostly that of NH₃ and two alkanes, which it binds too weakly or not at all. In rev-vdW-DF2, 7 differences between them of over 0.2 eV (0.61 on average) were 25% off, and 100% had the right sign. So rev-vdW-DF2 missed our pass mark (0.2 eV and 25%, with differences under 50% off and 85% right in sign). Trends between faces are barely tested. No measured case had a halogen, a precursor or a large ligand, or was on Mo or a compound.", "In all 26 whole reactions that were checked against tabulated enthalpies (of metal halides, carbonyls and RuO₄), all four methods put the way from the gaseous precursor to the film too far uphill, by a mean 1.6 to 1.9 eV a molecule (47% to 57% of the mean size). Their spread doesn't show this error, and how it's shared among the steps is unknown.", "That check is of clean faces. Among spectators only two values were checked, water's binding among O on Ru and CO's barrier to burning among O on Rh (with 0.44 of a layer, against the measured 0.5), and the mean absolute error was 0.18 eV (20% of the mean size) in rev-vdW-DF2, 0.33 (37%) in r²SCAN+rVV10, 0.18 (21%) in optB88-vdW and 0.27 (30%) in RPBE. These are too few for a pass.", "A lower arrangement may exist. A fragment that is no step's reactant has seldom had such a start.", "Of 161 random states and tops on covered faces, a search twice as long from another seed found one lower by over 0.1 eV for 29 (18%), by 1.12 eV at most, and only a higher one for 25. It found one for 1 of the 2 that had none.", "In 14 random cases with no spin in the narrower cells, VASP's r²SCAN+rVV10 gave the saddles' heights over their two ends within 0.008 eV of this program's on average (1.0% of their mean size), and 0.04 eV at worst."], "search": "The learned potential PET-MAD relaxed 112 starts, and then 64 changes to the lowest. The starts brought the free molecule down onto the layer or into a hole in it, or took its poses from the clean face, so a lower form may lie behind a barrier. One more had DFT's state on the clean face, held while the spectators settled. Some were set aside, as one of the slab's atoms left its site (33 starts). Another learned potential relaxed the lowest again. DFT relaxed 5 of the proposed structures.", "reaction": "Ti(N(CH3)2)4(g) → Ti(N(CH3)2)4*", "its_energy_eV": {"covered": {"rev-vdW-DF2": -0.56, "r²SCAN+rVV10": -0.62, "optB88-vdW": -0.81, "RPBE": 0.43, "range": "1.24 eV, 205% of their mean size (0.25 eV without RPBE)", "signs": "differ, but only by RPBE's"}, "clean": {"rev-vdW-DF2": -1.86, "r²SCAN+rVV10": -2.03, "optB88-vdW": -1.98, "RPBE": 0.38}}, "rise_from_the_clean_face_eV": {"rev-vdW-DF2": 1.3, "r²SCAN+rVV10": 1.4, "optB88-vdW": 1.17, "RPBE": 0.06, "range": "1.34 eV, 136% of their mean size (0.23 eV without RPBE)", "signs": "agree"}, "in_rev-vdW-DF2": {"bonded": "it lies clear of the slab", "bonded_on_the_clean_face": "Ti to 2 Si and 1 Ti; N to 1 Si (×2)", "bonds_to_the_slab_Å": "none, and the nearest contact is 3.68 Å", "own_bonds_Å": {"Ti1–N6": 1.92, "C2–N6": 1.45, "N6–C7": 1.44, "Ti1–N15": 1.92, "C11–N15": 1.45, "N15–C16": 1.45, "Ti1–N24": 1.94, "C20–N24": 1.45, "N24–C25": 1.45, "Ti1–N33": 1.93, "C29–N33": 1.45, "N33–C34": 1.45}, "bader_charge_e": -0.0, "bader_charges_e": {"Ti1": 1.97, "C2": 0.33, "N6": -1.14, "C7": 0.35, "C11": 0.35, "N15": -1.12, "C16": 0.34, "C20": 0.36, "N24": -1.13, "C25": 0.35, "C29": 0.34, "N33": -1.12, "C34": 0.35}, "work_function_eV": {"the_layer_alone": 3.83, "with_it": 3.78}, "wavenumbers_cm-1": "14 25 30 33 33 41 52 73 78 93 96 97 105 111 127 152 165 175 188 198 203 203 224 232 234 239 261 268 287 291 297 310 338 353 357 515 570 573 588 938 942 946 960 1040 1043 1044 1045 1057 1061 1063 1065 1104 1107 1109 1111 1147 1149 1151 1155 1234 1234 1235 1239 1383 1385 1386 1389 1405 1407 1408 1411 1414 1416 1419 1422 1424 1429 1429 1433 1438 1440 1441 1443 1455 1457 1459 1460 2827 2835 2842 2842 2844 2847 2850 2854 2861 2865 2868 2874 2878 2879 2893 2916 2955 2958 2983 2997 3001 3003 3005 3009", "to_the_nearest_spectators_Å": ["H4–H(l) 2.27", "H18–H(l) 2.40", "H12–H(l) 2.40"], "structure_Å": "Ti1 0.00 0.00 5.63; C2 -2.77 -0.13 4.94; H3 -2.64 -0.77 5.83; H4 -3.24 -0.76 4.15; H5 -3.49 0.67 5.20; N6 -1.49 0.41 4.50; C7 -1.61 1.28 3.35; H8 -0.63 1.68 3.06; H9 -2.03 0.75 2.47; H10 -2.28 2.14 3.56; C11 2.92 -0.21 4.78; H12 3.42 -0.05 3.81; H13 2.73 -1.29 4.89; H14 3.64 0.10 5.56; N15 1.68 0.53 4.87; C16 1.86 1.96 4.67; H17 0.92 2.50 4.86; H18 2.18 2.19 3.63; H19 2.63 2.38 5.35; C20 -1.34 1.50 7.90; H21 -2.21 1.30 7.27; H22 -1.53 1.06 8.90; H23 -1.27 2.60 8.04; N24 -0.13 0.96 7.31; C25 1.03 1.24 8.12; H26 0.96 0.76 9.12; H27 1.17 2.32 8.29; H28 1.95 0.86 7.64; C29 -0.46 -2.93 5.17; H30 -0.99 -2.50 4.31; H31 -1.19 -3.53 5.76; H32 0.30 -3.63 4.78; N33 0.14 -1.89 5.98; C34 0.80 -2.42 7.15; H35 0.10 -2.98 7.81; H36 1.61 -3.14 6.87; H37 1.26 -1.62 7.75; H(l) -3.36 -1.26 1.94; H(l) 3.83 1.57 2.01; H(l) 2.59 -1.33 1.96"}, "notes": ["Ti(N(CH3)2)4* is bound differently on the clean face (Ti to 2 Si and 1 Ti; N to 1 Si (×2)), so the two faces' values are of unlike states."], "notes_on_the_results": {"doubts": ["Ti(N(CH3)2)4*, with the layer, moves an atom of the slab by about 0.88 Å, so it doesn't simply lie on the face as that was cut."]}, "run_times": ["a search for a fragment's layers with the learned potential PET-MAD (224 atoms): 9,991 s on 16 vCPUs (Intel Xeon).", "anneals by molecular dynamics, and relaxations with a learned potential, and not DFT (152 atoms): 114 s on one shared H100.", "relaxations with a learned potential, and not DFT, 2 runs (152 to 189 atoms): 2 s each on one shared H100.", "rev-vdW-DF2 relaxation of a slab in our DFT code, 9 runs (152 to 189 atoms): 168 to 2,259 s each on 16 vCPUs (AMD EPYC, Intel Xeon).", "rev-vdW-DF2 single point on a slab in our DFT code, with a search for lower electronic states, 4 runs (152 to 189 atoms): 41 to 846 s each on 16 vCPUs (AMD EPYC, Intel Xeon).", "a search for a fragment's poses with the learned potential PET-MAD (133 atoms): 2,240 s on 16 vCPUs (AMD EPYC).", "a search for a fragment's poses among spectators with the learned potential PET-MAD (189 atoms): 2,927 s on 16 vCPUs (Intel Xeon).", "a search for spectators' places around a held fragment with the learned potential PET-MAD (189 atoms): 678 s on 16 vCPUs (Intel Xeon).", "r²SCAN+rVV10 single point on a slab in our DFT code, with a search for lower electronic states, 2 runs (152 to 189 atoms): 154 to 281 s each on 16 vCPUs (AMD EPYC, Intel Xeon).", "optB88-vdW single point on a slab in our DFT code, with a search for lower electronic states, 2 runs (152 to 189 atoms): 95 to 98 s each on 16 vCPUs (Intel Xeon).", "RPBE single point on a slab in our DFT code, with a search for lower electronic states, 2 runs (152 to 189 atoms): 78 s each on 16 vCPUs (Intel Xeon).", "rev-vdW-DF2 force constants of an adsorbate by finite differences in our DFT code, 7 runs (189 atoms): 1,088 to 2,959 s each on 16 vCPUs (AMD EPYC, Intel Xeon)."]}